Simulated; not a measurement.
{"formula": "Hf2TiNiCu2Al3", "space_group": "Amm2", "property": "plasma frequency and Fermi velocity", "method": {"name": "r²SCAN", "program": "The DFT code and BoltzTraP2 26.3.1", "known_error": "In our tests on 28 metals, its plasma frequencies missed the measured ones by 13% in the median and were mostly too high, most of all in the magnets Fe and FeSn, at 1.7 and 2.6 times the measured."}, "notes": ["BoltzTraP2 interpolated the bands from 621 irreducible k-points. The sums over the Fermi surface are at 300 K, without spin–orbit coupling. The plasma frequency is Drude's, unscreened. All electrons are taken to have one mean free path λ, which isn't calculated. Correlations that make electrons heavier are left out."], "values": {"plasma_frequency_eV": 2.53, "rms_fermi_velocity_1e5_m_per_s": 3.02, "resistivity_times_mean_free_path_1e-16_ohm_m2": 25.0, "lowest_plasma_frequency_eV": 1.64, "highest_plasma_frequency_eV": 3.69, "resistivity_times_mean_free_path_along_best_axis_1e-16_ohm_m2": 12.6, "resistivity_times_mean_free_path_along_worst_axis_1e-16_ohm_m2": 52.5}, "structure": {"cell": {"a": 3.911, "b": 11.031, "c": 6.408}, "sites": [["Hf", "4d", 0, 0.2062, 0], ["Ti", "2a", 0, 0, 0.3823], ["Ni", "2a", 0, 0, 0.7832], ["Cu", "4e", 0.5, 0.1636, 0.2938], ["Al", "2b", 0.5, 0, 0.0382], ["Al", "4e", 0.5, 0.1214, 0.6682]], "relaxed_in": "r²SCAN", "starting_structure": "a calculated one from the Open Quantum Materials Database"}, "ground_state": {"method": "r²SCAN", "program": "dft", "energy_above_hull_meV_per_atom": 19, "magnetic_order": "none"}, "notes_on_the_results": {"notes": ["The plasma frequency is 3.69 eV along a, 1.72 along c and 1.64 along b, with a root mean square of 2.53. On their own k-mesh, these sums have 0.41 states per eV and atom at the Fermi level.", "The resistivity times λ is 12.6 × 10⁻¹⁶ Ω m² along a, 46.7 along c and 52.5 along b, with a harmonic mean of 25.0."]}, "run_times": {"this_property": ["r²SCAN single point with band energies (9 atoms, 324 k-points, bands at 100 k-points): 29 s on 4 vCPUs (AMD EPYC).", "r²SCAN single point with band energies, 4 runs (9 atoms, 324 k-points): from 12 s (bands at 320 k-points) to 37 s (bands at 621 k-points) on 16 vCPUs (AMD EPYC), summing to 84 s.", "BoltzTraP2, band interpolation and Boltzmann transport, 3 runs (9 atoms, 7 bands): from 4 s (100 irreducible k-points) to 6 s (621 irreducible k-points) on 4 vCPUs (AMD EPYC), summing to 14 s.", "Together these used 25 vCPU-minutes."]}}